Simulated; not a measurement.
{"formula": "Ni4PdPt", "space_group": "Pmmm", "property": "band gap", "method": {"name": "HSE06, without phonons or spin–orbit coupling", "program": "dft", "known_error": "In our tests HSE06 closed several narrow gaps, of up to 0.3 eV, and an optical one of 0.75 eV. A zero can also be false where the real crystal has a lower symmetry."}, "notes": ["The remaining notes are on the crystal's structure and ground state.", "r²SCAN can give a metal moments that are too large, or that the real one lacks, and can choose the wrong order."], "values": {"band_gap_eV": 0.0}, "structure": {"cell": {"a": 2.645, "b": 3.558, "c": 7.806}, "sites": [["Ni", "2q", 0, 0, 0.3279], ["Ni", "2t", 0.5, 0.5, 0.1727], ["Pd", "1a", 0, 0, 0], ["Pt", "1h", 0.5, 0.5, 0.5]], "relaxed_in": "r²SCAN", "starting_structure": "a calculated one from the Alexandria database"}, "ground_state": {"method": "r²SCAN", "program": "dft", "energy_above_hull_meV_per_atom": 44, "band_gap_eV": 0.0, "band_gap_with_spin_orbit_eV": 0.0, "magnetic_order": "ferromagnetic"}, "notes_on_the_results": {"notes": ["Neither spin has a gap at the Fermi level in HSE06.", "HSE06's result is from a start with a U on the d or f orbitals (but none in the result), which ends 36 meV per atom below the usual start, with no atom moved."]}, "run_times": {"this_property": ["HSE06 single point with band energies (6 atoms, 216 k-points, bands at 14 k-points, spin-polarised): 11 min on 16 vCPUs (AMD EPYC).", "HSE06 single point (6 atoms, 216 k-points, spin-polarised): 34 s on 16 vCPUs (AMD EPYC).", "HSE06 single point with band energies (6 atoms, 216 k-points, bands at 14 k-points, spin-polarised): 39 s on 16 vCPUs (AMD EPYC).", "Together these used 3.2 vCPU-hours."]}}